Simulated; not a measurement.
{"formula": "Sc2Mg3Pd4", "space_group": "P-3m1", "property": "relaxed structure and formation energy", "method": {"name": "r²SCAN", "program": "dft", "known_error": "On alloys and other crystals with few anions or none in our tests, it missed measured formation enthalpies by 0.05 eV per atom and volumes by 1.5% on average. Its competing phases and elements may have used any of our builds. Put on one zero, their energies agreed within 0.13 meV per atom in nine of ten, but about one magnetic run in fifty ended in another state."}, "notes": ["A learned potential took the relaxation's first steps, and DFT finished it. No distortion of lower symmetry was looked for, except any that an order of spins or orbitals brings, so the crystal may be unstable against one.", "The hull is built from a list of measured and predicted phases of these elements, in the same method. Most of those were relaxed by a learned potential and then loosely by DFT, which in a few left the potential's cell as it was.", "In our tests the cohesive energies of 22 transition metals missed by 0.4 eV per atom on average, and a compound carries its elements' errors in proportion.", "The states at the Fermi level are averaged over about 0.1 eV.", "A label such as Mg1 counts that element's sites, in the structure's order.", "The formation energy is relative to hcp Sc (ferromagnetic in r²SCAN, unlike the real metal; the moments lower that metal by about 40 meV per Sc atom), hcp Mg and fcc Pd (ferromagnetic in r²SCAN, unlike the real metal; the moments lower that metal by about 10 meV per Pd atom).", "Our list of phases has no other structure of this formula, so none was compared."], "caution": "Some of these results are doubtful; see the notes after them.", "structure": {"cell": {"a": 4.55, "c": 8.694}, "sites": [["Sc", "2d", "1/3", "2/3", 0.209], ["Mg", "1a", 0, 0, 0], ["Mg", "2d", "1/3", "2/3", 0.5767], ["Pd", "2c", 0, 0, 0.3335], ["Pd", "2d", "1/3", "2/3", 0.8897]], "relaxed_in": "r²SCAN", "before_relaxation": {"source": "a calculated one from the Alexandria database", "space_group": "P-3m1", "cell": {"a": 4.578, "c": 8.76}, "sites": [["Sc", "2d", "1/3", "2/3", 0.2092], ["Mg", "1a", 0, 0, 0], ["Mg", "2d", "1/3", "2/3", 0.5774], ["Pd", "2c", 0, 0, 0.3337], ["Pd", "2d", "1/3", "2/3", 0.8902]]}}, "values": {"formation_energy_eV_per_atom": -0.708, "energy_above_hull_meV_per_atom": 40, "cohesive_energy_eV_per_atom": 4.0, "band_gap_eV": 0.0, "states_at_fermi_level_per_eV_per_atom": 0.54, "unenhanced_sommerfeld_coefficient_mJ_per_K2_per_mol_of_atoms": 1.27, "density_g_per_cm3": 6.27, "volume_Å3_per_atom": 17.32, "magnetic_order": "none", "dimensions_of_bonding": 3, "is_polar": false, "nearest_neighbours_Å": {"Mg–Pd": 2.72, "Sc–Pd": 2.76}, "neighbours": {"Sc": "7 Pd (3 at 2.76, 1 at 2.78 and 3 at 2.84 Å) and 7 Mg (3 at 3.19, 1 at 3.20 and 3 at 3.22 Å)", "Mg1": "8 Pd (6 at 2.80 and 2 at 2.90 Å) and 6 Sc at 3.19 Å", "Mg2": "4 Pd (1 at 2.72 and 3 at 2.74 Å), 3 Mg at 2.95 Å and 4 Sc (1 at 3.20 and 3 at 3.22 Å)", "Pd1": "4 Mg (3 at 2.74 and 1 at 2.90 Å), 3 Sc at 2.84 Å and 4 Pd (1 at 2.89 and 3 at 3.27 Å)", "Pd2": "4 Mg (1 at 2.72 and 3 at 2.80 Å), 4 Sc (3 at 2.76 and 1 at 2.78 Å) and 6 Pd (3 at 3.25 and 3 at 3.27 Å)"}, "lowest_mixture_of_other_formulas": [{"formula": "Sc2MgPd3", "space_group": "P4/mmm", "share_of_atoms": 0.444, "formation_energy_eV_per_atom": -0.857, "structure_is_from": "Alexandria"}, {"formula": "ScMgPd2", "space_group": "Fm-3m", "share_of_atoms": 0.296, "formation_energy_eV_per_atom": -0.831, "structure_is_from": "the Materials Project"}, {"formula": "Mg5Pd2", "space_group": "P6_3/mmc", "share_of_atoms": 0.259, "formation_energy_eV_per_atom": -0.468, "structure_is_from": "the Materials Project"}], "energy_above_that_mixture_meV_per_atom": 40}, "notes_on_the_results": {"notes": ["In a separate calculation of its elastic constants at 0 K, a strain lowered the structure's energy, so it came out mechanically unstable. These values are for it undistorted.", "No lower state came from starting with parallel or opposed spins."]}, "run_times": {"relaxation_and_ground_state": ["The learned potential PET-MAD, first guess at the structure, which DFT may not use (9 atoms): 10 s on 4 vCPUs (Intel Xeon).", "r²SCAN single point, 8 runs (9 atoms): from 6 s (256 k-points, light settings) to 19 s (726 k-points) on 4 vCPUs (AMD EPYC), summing to 92 s.", "r²SCAN single point, 4 runs (18 atoms, 128 k-points, spin-polarised, light settings): 8 to 23 s each on 16 vCPUs (AMD EPYC), summing to 58 s.", "r²SCAN relaxation, 2 runs (9 atoms): 10 s (320 k-points, 5 steps) and 12 s (726 k-points, 4 steps) on 16 vCPUs (AMD EPYC).", "r²SCAN single point with band energies (9 atoms, 375 k-points, bands at 208 k-points): 10 s on 16 vCPUs (AMD EPYC).", "Together these used 31 vCPU-minutes."]}}